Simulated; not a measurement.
{"formula": "Sc6Pd5Zn", "space_group": "Cmmm", "property": "electric field gradients and quadrupole couplings", "method": {"name": "r²SCAN", "program": "our DFT code", "known_error": "In our tests on 74 crystals, 83 quadrupole couplings of various elements lay typically 10% from the measured ones, and within 25% four times in five, though small ones can be far off."}, "notes": ["The gradients are for atoms at rest. Vzz is the tensor's principal value of largest size. A coupling is the size of eQVzz/h, for the isotope's tabulated quadrupole moment Q (Stone, IAEA, INDC(NDS)-0833, 2021). A site's number counts its element's sites in the structure's order."], "caution": "Some of these results are doubtful; see the notes after them.", "values": {"sites": {"Sc1": {"Vzz_1e21_V_per_m2": 0.49, "asymmetry": 0.83, "Vzz_axis": "along a", "isotope": "45Sc", "quadrupole_coupling_size_MHz": 2.59, "highest_NQR_line_MHz": 0.514}, "Sc2": {"Vzz_1e21_V_per_m2": 0.42, "asymmetry": 0.5, "Vzz_axis": "at 14° to its shortest bond (to Pd)", "isotope": "45Sc", "quadrupole_coupling_size_MHz": 2.21, "highest_NQR_line_MHz": 0.462}, "Pd1": {"Vzz_1e21_V_per_m2": -3.36, "asymmetry": 0.34, "isotope": "105Pd", "quadrupole_coupling_size_MHz": 53.5, "highest_NQR_line_MHz": 15.7}, "Pd2": {"Vzz_1e21_V_per_m2": null}, "Pd3": {"Vzz_1e21_V_per_m2": 2.14, "asymmetry": 0.14, "isotope": "105Pd", "quadrupole_coupling_size_MHz": 34.2, "highest_NQR_line_MHz": 10.2}, "Zn": {"Vzz_1e21_V_per_m2": null}}}, "structure": {"cell": {"a": 4.65, "b": 13.98, "c": 6.632}, "sites": [["Sc", "4k", 0, 0, 0.2472], ["Sc", "8n", 0, 0.3326, 0.2494], ["Pd", "2b", 0.5, 0, 0], ["Pd", "4i", 0, 0.1686, 0], ["Pd", "4j", 0, 0.1646, 0.5], ["Zn", "2c", 0.5, 0, 0.5]], "relaxed_in": "r²SCAN", "starting_structure": "a calculated one from the Alexandria database"}, "ground_state": {"method": "r²SCAN", "program": "our DFT code", "energy_above_hull_meV_per_atom": 5, "magnetic_order": "none"}, "notes_on_the_results": {"notes": ["In 10²¹ V/m², Vzz comes out as +0.53 (asymmetry 0.51) at Pd2 and −0.35 (asymmetry 0.10) at Zn. That isn't given as a value, since it changes much with the k-points.", "At Sc2, a coarser mesh of k-points changes the gradient by 14%.", "The gradient at Pd1 and Pd3 is what is left of large parts that cancel. In our repeats of gradients over 0.3 × 10²¹ V/m² that passed our other checks, our DFT code's and VASP's sizes differed by over a quarter at 3 of 36 sites of Pd and 12 of 55 of Pt.", "At Pd1 and Pd3, a coarser mesh of k-points may change the gradient by up to a quarter, or by 0.04 × 10²¹ V/m² where it is small.", "Where the asymmetry is near 1, Vzz's sign and axis say little."]}, "run_times": {"this_property": ["Our DFT code, r²SCAN single point with electric field gradients, 2 runs (12 atoms): 11 s (432 k-points) and 26 s (900 k-points) on 16 vCPUs."]}}